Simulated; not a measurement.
{"material": "W(110) on Mo₂N(101) (anti-anatase structure)", "family": "metal films on conducting carbides and nitrides", "design": {"metal": "W(110)", "substrate": "Mo2N(101)"}, "interface": "W(110) on Mo₂N(101) (anti-anatase structure)", "metal_structure": "bcc", "model": "A clean film on a clean face, at 0 K. It is strained to a common cell with at least six of its atoms to a layer, and never to a smaller one or a multiple of that, even where the two lattices match, so it usually meets the face at many different sites. The work of adhesion is the work to part them, or twice the metal's surface energy if that is less. The contact angle follows from it by the Young–Dupré equation.", "method": "r²SCAN+rVV10 with PAW at 450 eV, in the DFT code. The learned potential PET-MAD searched for the face's reconstruction and the film's placing, and DFT relaxed the lowest that it found, with the ceramic's lower half held and the film's outer layers rigid. There is no dipole correction. Each material's crystal and surface energy, and an insulator's band edges, were calculated once beforehand, and aren't among this design's timed runs.", "check_against_measurements": {"summary": "The work of adhesion was compared with published wetting, mostly read at second hand (Samsonov 1980, Xiao 1996, Nicholas 1998, Frage 2002, and others). Nearly all is of liquid drops, whose works were divided by 0.78, the median ratio of the liquids' measured tensions to the calculated surface energies. Only six pairs on these crystals were scored, too few for a verdict. Changes between Ag, Cu, Co and Ni on TiN were 0.89 J/m² off, against 1.68 for predicting none. The one change of substrate was 2.7 J/m² off, against a single doubtful angle for Co on ZrN, so the least change is supported only for a change of metal. On TiN and TiC, Ag, Cu, Co and Sn came out 0.5 to 1.2 J/m² too high. Pairs that reacted in the laboratory or were disputed were left out, though some are allowed here, such as Co on TiC. The angle was not scored, and the height is unchecked. Those six are all on the rock salt structure. Two that were found later, Cu on Mo₂C and Ag on Ti₂SnC, were missed by 0.1 and 0.2 J/m². The second was calculated to wet fully, so its value is just twice silver's surface energy. The other structures are unchecked, as are films of Sb, Bi and compounds.", "properties": {"work of adhesion": {"bar": "missed, with an error in a change of 1.30 J/m² where at most 0.45 was allowed, on 4 independent changes where 8 were needed", "least_change_taken_as_resolved": "1.5 J/m²"}}}, "work_of_adhesion_J_per_m2": 4.76, "work_to_part_J_per_m2": 4.76, "work_to_part_before_sides_relax_J_per_m2": 5.89, "work_to_part_by_PET_MAD_J_per_m2": 4.09, "given_back_as_sides_relax_J_per_m2": {"film": 0.21, "ceramic": 0.92}, "contact_angle_degrees": 77, "metal_surface_energy_J_per_m2": 3.91, "ceramic_surface_energy_mean_of_both_faces_J_per_m2": 2.63, "first_layer_above_highest_ceramic_atom_angstrom": 1.39, "first_layer_to_nearest_ceramic_atom": {"W–Mo": {"least_angstrom": 2.48, "mean_angstrom": 2.75, "film_atoms": 8, "film_atoms_near_the_least": 5, "near_means_within_angstrom": 0.35}, "W–N": {"least_angstrom": 2.11, "mean_angstrom": 2.42, "film_atoms": 8, "film_atoms_near_the_least": 6, "near_means_within_angstrom": 0.35}}, "in_the_top_angstrom_of_a_cell_of_the_bare_face": "1 N and 1 Mo", "area_angstrom2": 57.2, "film_principal_strains": [0.0078, 0.0035], "angle_as_laid_between_film_shortest_in_plane_bond_and_face_shortest_repeat_degrees": 54.6, "k_mesh": [4, 4, 1], "crystals": ["Mo₂N is indexed in I41/amd, with a = 4.248 Å, c = 7.903 Å, as DFT relaxed it. It started from the Crystallography Open Database's entry 1541975, which PET-MAD relaxed first."], "structure_relaxed_by_PET_MAD": {"cell_angstrom": [[1.329, -7.678, 0.0], [6.781, 3.839, 0.0], [0.0, 0.0, 29.688]], "elements": ["Mo", "Mo", "Mo", "N", "N", "N", "N", "N", "N", "Mo", "Mo", "Mo", "Mo", "Mo", "Mo", "Mo", "Mo", "Mo", "Mo", "Mo", "Mo", "N", "N", "N", "N", "N", "N", "Mo", "Mo", "Mo", "Mo", "Mo", "Mo", "Mo", "Mo", "Mo", "Mo", "Mo", "Mo", "N", "N", "N", "N", "N", "N", "Mo", "Mo", "Mo", "Mo", "Mo", "Mo", "Mo", "Mo", "Mo", "W", "W", "W", "W", "W", "W", "W", "W", "W", "W", "W", "W", "W", "W", "W", "W", "W", "W", "W", "W", "W", "W", "W", "W", "W", "W", "W", "W", "W", "W", "W", "W"], "positions_angstrom": [[2.749, -3.659, 5.693], [4.566, 0.18, 5.693], [7.712, -3.659, 5.693], [3.659, -1.743, 5.5], [5.476, 2.096, 5.5], [1.841, -5.582, 5.5], [1.065, -2.866, 6.407], [2.883, 0.973, 6.407], [6.029, -2.866, 6.407], [2.019, -0.969, 6.519], [5.165, -4.809, 6.519], [6.982, -0.969, 6.519], [6.259, 1.728, 7.386], [2.624, -5.95, 7.386], [4.441, -2.111, 7.386], [2.132, -3.372, 8.244], [3.949, 0.467, 8.244], [7.096, -3.372, 8.244], [1.509, -0.724, 9.161], [4.655, -4.564, 9.161], [6.473, -0.724, 9.161], [0.487, -2.593, 9.241], [2.305, 1.246, 9.241], [5.451, -2.593, 9.241], [2.971, -3.756, 10.17], [4.788, 0.083, 10.17], [7.934, -3.756, 10.17], [3.792, -1.795, 10.222], [5.609, 2.044, 10.222], [1.974, -5.634, 10.222], [1.318, -2.961, 11.189], [3.1, 0.896, 11.139], [6.194, -2.963, 11.182], [0.82, -0.417, 12.051], [3.899, -4.204, 12.04], [5.81, -0.375, 12.023], [3.202, -1.467, 12.83], [4.98, 2.308, 12.901], [1.316, -5.362, 12.749], [2.319, -3.44, 13.125], [4.129, 0.382, 12.934], [7.229, -3.465, 12.906], [0.57, -1.584, 16.038], [3.349, -5.138, 15.337], [6.091, -1.377, 15.878], [0.692, -2.596, 14.038], [2.36, 1.183, 13.737], [5.773, -2.564, 14.082], [3.4, -3.146, 14.967], [4.928, -0.042, 14.827], [-0.153, -0.098, 14.798], [2.409, -0.76, 15.456], [4.029, 2.397, 15.421], [1.333, -5.091, 15.295], [8.691, -3.648, 17.478], [7.319, -1.318, 17.662], [7.36, -6.464, 17.361], [11.446, -3.225, 17.527], [10.079, -0.843, 17.443], [8.736, 1.504, 17.501], [6.008, -4.111, 17.554], [11.436, 2.114, 17.344], [8.037, -5.144, 19.715], [6.669, -2.748, 19.763], [5.329, -0.332, 19.704], [10.748, -4.678, 19.704], [9.409, -2.262, 19.749], [8.054, 0.142, 19.744], [12.109, -1.781, 19.712], [10.758, 0.625, 19.723], [8.713, -3.705, 21.952], [7.368, -1.305, 21.952], [7.35, -6.584, 21.952], [11.422, -3.225, 21.952], [10.077, -0.825, 21.952], [8.731, 1.574, 21.952], [6.004, -4.185, 21.952], [11.44, 2.054, 21.952], [8.032, -5.144, 24.188], [6.686, -2.745, 24.188], [5.34, -0.345, 24.188], [10.741, -4.664, 24.188], [9.395, -2.265, 24.188], [8.049, 0.135, 24.188], [12.104, -1.785, 24.188], [10.758, 0.614, 24.188]]}, "structure_relaxed_by_DFT": {"cell_angstrom": [[1.329, -7.678, 0.0], [6.781, 3.839, 0.0], [0.0, 0.0, 29.688]], "elements": ["Mo", "Mo", "Mo", "N", "N", "N", "N", "N", "N", "Mo", "Mo", "Mo", "Mo", "Mo", "Mo", "Mo", "Mo", "Mo", "Mo", "Mo", "Mo", "N", "N", "N", "N", "N", "N", "Mo", "Mo", "Mo", "Mo", "Mo", "Mo", "Mo", "Mo", "Mo", "Mo", "Mo", "Mo", "N", "N", "N", "N", "N", "N", "Mo", "Mo", "Mo", "Mo", "Mo", "Mo", "Mo", "Mo", "Mo", "W", "W", "W", "W", "W", "W", "W", "W", "W", "W", "W", "W", "W", "W", "W", "W", "W", "W", "W", "W", "W", "W", "W", "W", "W", "W", "W", "W", "W", "W", "W", "W"], "positions_angstrom": [[2.749, -3.659, 5.693], [4.566, 0.18, 5.693], [7.712, -3.659, 5.693], [3.659, -1.743, 5.5], [5.476, 2.096, 5.5], [1.841, -5.582, 5.5], [1.065, -2.866, 6.407], [2.883, 0.973, 6.407], [6.029, -2.866, 6.407], [2.019, -0.969, 6.519], [5.165, -4.809, 6.519], [6.982, -0.969, 6.519], [6.259, 1.728, 7.386], [2.624, -5.95, 7.386], [4.441, -2.111, 7.386], [2.132, -3.372, 8.244], [3.949, 0.467, 8.244], [7.096, -3.372, 8.244], [1.509, -0.724, 9.161], [4.655, -4.564, 9.161], [6.473, -0.724, 9.161], [0.487, -2.593, 9.241], [2.305, 1.246, 9.241], [5.451, -2.593, 9.241], [2.971, -3.756, 10.17], [4.788, 0.083, 10.17], [7.934, -3.756, 10.17], [3.792, -1.795, 10.222], [5.609, 2.044, 10.222], [1.974, -5.634, 10.222], [1.328, -2.96, 11.167], [3.095, 0.874, 11.13], [6.211, -2.955, 11.177], [0.815, -0.429, 12.031], [3.91, -4.212, 12.017], [5.804, -0.356, 12.028], [3.203, -1.479, 12.815], [4.996, 2.314, 12.879], [1.293, -5.35, 12.765], [2.331, -3.449, 13.102], [4.105, 0.405, 12.936], [7.214, -3.457, 12.922], [0.562, -1.633, 16.069], [3.362, -5.145, 15.359], [6.091, -1.299, 15.84], [0.658, -2.641, 13.987], [2.319, 1.161, 13.725], [5.788, -2.526, 14.12], [3.404, -3.163, 14.93], [4.875, -0.002, 14.827], [-0.139, -0.1, 14.796], [2.375, -0.797, 15.412], [4.029, 2.424, 15.373], [1.366, -5.11, 15.306], [8.676, -3.661, 17.441], [7.318, -1.338, 17.645], [7.353, -6.487, 17.365], [11.434, -3.234, 17.492], [10.073, -0.855, 17.435], [8.741, 1.475, 17.484], [6.005, -4.123, 17.534], [11.434, 2.088, 17.309], [8.027, -5.162, 19.674], [6.664, -2.755, 19.732], [5.312, -0.341, 19.663], [10.736, -4.689, 19.655], [9.404, -2.273, 19.707], [8.048, 0.131, 19.71], [12.097, -1.796, 19.68], [10.755, 0.618, 19.689], [8.707, -3.715, 21.916], [7.361, -1.316, 21.916], [7.344, -6.594, 21.916], [11.416, -3.235, 21.916], [10.07, -0.836, 21.916], [8.724, 1.564, 21.916], [5.998, -4.195, 21.916], [11.433, 2.044, 21.916], [8.025, -5.155, 24.152], [6.679, -2.755, 24.152], [5.333, -0.356, 24.152], [10.734, -4.675, 24.152], [9.388, -2.275, 24.152], [8.042, 0.124, 24.152], [12.097, -1.796, 24.152], [10.751, 0.604, 24.152]]}, "notes_on_the_results": {"warnings": ["The ceramic's top, from which the height is taken, is at its highest N, and 0.31 Å above the bare face's. Of the atoms in its outer 1 Å, 2 of 3 N have risen by 0.39 to 0.44 Å, 2 of 6 Mo have risen by 0.15 to 0.41 Å, 1 of 3 N has sunk by 0.40 Å and 2 of 6 Mo have sunk by 0.18 to 0.20 Å. The rest have kept their heights within 0.1 Å."]}, "run_times": ["search of a film's placings with PET-MAD (86 atoms): 76 s on 16 vCPUs (AMD EPYC).", "r²SCAN+rVV10 relaxation of a slab, 5 runs (32 to 86 atoms): 32 to 2,937 s each on 16 vCPUs (AMD EPYC, Intel Xeon)."]}